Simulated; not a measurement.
{"fragment": "N", "formula": "N", "covered_by": "N*, 4 in the cell, or 3.9 a nm²", "face": "Ir(111)", "about": "Part of a network of reactions for the thermal atomic layer deposition of Ir on itself. The slab was cut from the crystal at rev-vdW-DF2's lattice (a = 3.859 Å), and is 11.1 Å thick, with its lowest 67% of atoms held. In rev-vdW-DF2's tests of this slab with Cl, CO and an adatom, a finer k-mesh than the energies' moved an energy of adsorption by up to 0.02 eV (1.0%), a wider cell (where the site was the same) by 0.05 eV (2.3%), and more held layers by 0.06 eV (2.9%), where the percentages are of those energies' mean size.", "method": "Plane-wave PAW DFT in our DFT code. rev-vdW-DF2 made the structures and vibrations, from starts that learned potentials proposed, and r²SCAN+rVV10, optB88-vdW and RPBE are single points on those structures. optB88-vdW is close kin to rev-vdW-DF2, so their agreement shows little. RPBE has no dispersion, so it binds large fragments too weakly, to the slab and to each other. A star marks what is adsorbed. Energies are electronic, with no zero-point energy unless they say so. PET-MAD ran with D3 dispersion. The slab is Ir96, with its lowest 64 atoms held, in a cell of 1.03 nm² by 25 Å, with a dipole correction. Its k-mesh is 2×2 shifted for structures and 3×3 shifted for energies, which are extrapolated from a Gaussian smearing of 0.2 eV. Each energy had a search for lower electronic states. rev-vdW-DF2's also tested for a magnet, and the other methods have spin only where it found one. In a bond or a structure the slab's atoms are marked (s) and the layer's (l), and z is from the slab's highest atom under the layer alone. Atoms count as bonded within 1.22 times the sum of their covalent radii plus 0.1 Å, and hollows of different stacking aren't told apart. Wavenumbers are with the slab held still, so by the reduced mass the stretch of a bond to one of its atoms is too low, by up to about half where that atom is much the lighter. The layer is held still too, so the stretch of a heavy atom's bond to one of its light atoms can be several times too low. The layer's copies are spectators, and whatever the equation names is added to them. Every structure has that same count, which stay whole on the slab but are arranged anew, and its energy is taken against the layer alone, as its own search arranged it, which needn't be the lowest way. What is added can squeeze the spectators into the rest of a small cell, which can cost more than on a wide face at this coverage. Only a metal atom that is added, bare or in a complex, may bond to spectators, and not if one of its ligands is their like. Any other bond to one counts as another species, and so as another step. Whether such a layer would form, or last at a process's temperature, isn't tested here.", "the_layer_alone_in_rev-vdW-DF2": {"copies_by_their_bonds": {"N to 3 Ir": 4}}, "known_errors": ["Against 9 binding energies of H, O and small molecules on Ru, Rh and Ir, derived from measurements, the mean absolute error was 0.33 eV (29% of the mean size) in rev-vdW-DF2, 0.49 (43%) in r²SCAN+rVV10, 0.33 (29%) in optB88-vdW and 0.29 (25%) in RPBE. In rev-vdW-DF2, all of them were too strong. RPBE's error is mostly that of NH₃ and two alkanes, which it binds too weakly or not at all. In rev-vdW-DF2, 7 differences between them of over 0.2 eV (0.61 on average) were 25% off, and 100% had the right sign. So rev-vdW-DF2 missed our pass mark (0.2 eV and 25%, with differences under 50% off and 85% right in sign). Trends between faces are barely tested. No measured case had a halogen, a precursor or a large ligand, or was on Mo or a compound.", "That check is of clean faces. Among spectators only two values were checked, water's binding among O on Ru and CO's barrier to burning among O on Rh (with 0.44 of a layer, against the measured 0.5), and the mean absolute error was 0.18 eV (20% of the mean size) in rev-vdW-DF2, 0.33 (37%) in r²SCAN+rVV10, 0.18 (21%) in optB88-vdW and 0.27 (30%) in RPBE. These are too few for a pass.", "A lower arrangement may exist. A fragment that is no step's reactant has seldom had such a start.", "Of 161 random states and tops on covered faces, a search twice as long from another seed found one lower by over 0.1 eV for 29 (18%), by 1.12 eV at most, and only a higher one for 25. It found one for 1 of the 2 that had none.", "In 14 random cases with no spin in the narrower cells, VASP's r²SCAN+rVV10 gave the saddles' heights over their two ends within 0.008 eV of this program's on average (1.0% of their mean size), and 0.04 eV at worst."], "search": "The learned potential PET-MAD relaxed 72 starts, and then 32 changes to the lowest. Some were set aside, as it bonded to a spectator (2 starts); a spectator rose out of contact with the slab (2 starts). Another learned potential relaxed the lowest again. DFT relaxed 3 of the proposed structures.", "reaction": "NH3(g) → N* + 1.5 H2(g)", "its_energy_eV": {"covered": {"rev-vdW-DF2": 1.02, "r²SCAN+rVV10": 1.09, "optB88-vdW": 1.01, "RPBE": 1.38, "range": "0.37 eV, 33% of their mean size (0.08 eV without RPBE)", "signs": "agree"}, "clean": {"rev-vdW-DF2": 0.49, "r²SCAN+rVV10": 0.52, "optB88-vdW": 0.51, "RPBE": 0.91}}, "rise_from_the_clean_face_eV": {"rev-vdW-DF2": 0.52, "r²SCAN+rVV10": 0.57, "optB88-vdW": 0.5, "RPBE": 0.47, "range": "0.10 eV, 19% of their mean size (0.07 eV without RPBE)", "signs": "agree"}, "in_rev-vdW-DF2": {"bonded": "N to 3 Ir", "bonded_on_the_clean_face": "N to 3 Ir", "bonds_to_the_slab_Å": {"N1–Ir(s)": [1.96, 1.97, 1.97]}, "bader_charge_e": -0.7, "work_function_eV": {"the_layer_alone": 5.93, "with_it": 6.05}, "wavenumbers_cm-1": "418 431 582", "to_the_nearest_spectators_Å": ["N1–N(l) 4.15", "N1–N(l) 4.18", "N1–N(l) 4.18"], "structure_Å": "N1 0.00 0.00 1.22; Ir(s) 0.04 -1.57 0.02; Ir(s) -1.39 0.73 0.02; Ir(s) 1.32 0.83 0.02; N(l) 4.08 -0.79 1.10; N(l) -1.28 3.98 1.14; N(l) -2.75 -3.14 1.10"}, "run_times": ["a search for a fragment's layers with the learned potential PET-MAD (116 atoms): 1,474 s on 16 vCPUs (AMD EPYC).", "anneals by molecular dynamics, and relaxations with a learned potential, and not DFT (100 atoms): 90 s on one shared H100.", "relaxations with a learned potential, and not DFT, 2 runs (100 to 101 atoms): 1 s each on one shared H100.", "rev-vdW-DF2 relaxation of a slab in our DFT code, 7 runs (100 to 101 atoms): 60 to 140 s each on 16 vCPUs (AMD EPYC, Intel Xeon).", "rev-vdW-DF2 single point on a slab in our DFT code, with a search for lower electronic states, 4 runs (100 to 101 atoms): 44 to 694 s each on 16 vCPUs (AMD EPYC, Intel Xeon).", "a search for a fragment's poses with the learned potential PET-MAD (97 atoms): 43 s on 16 vCPUs (AMD EPYC).", "a search for a fragment's poses among spectators with the learned potential PET-MAD (101 atoms): 132 s on 16 vCPUs (AMD EPYC).", "r²SCAN+rVV10 single point on a slab in our DFT code, with a search for lower electronic states, 2 runs (100 to 101 atoms): 247 to 316 s each on 16 vCPUs (AMD EPYC).", "optB88-vdW single point on a slab in our DFT code, with a search for lower electronic states, 2 runs (100 to 101 atoms): 72 to 75 s each on 16 vCPUs (AMD EPYC).", "RPBE single point on a slab in our DFT code, with a search for lower electronic states, 2 runs (100 to 101 atoms): 56 to 89 s each on 16 vCPUs (AMD EPYC).", "rev-vdW-DF2 force constants of an adsorbate by finite differences in our DFT code (101 atoms): 328 s on 16 vCPUs (Intel Xeon)."]}